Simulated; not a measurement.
{"formula": "Sr3Fe2O5Br2", "space_group": "I4/mmm", "property": "altermagnetism and spin splitting", "method": {"name": "r²SCAN+U+rVV10 (U = 2.5 eV on Fe)", "program": "dft", "known_error": "Its classing of a given order agreed with a second analysis for all 137 antiferromagnets in our tests, so it is as sure as the calculated order and structure."}, "notes": ["The remaining notes are on the crystal's structure and ground state.", "In our tests on oxides, the gap in r²SCAN with a U missed measured ones by 0.5 eV on average, and was about as often too wide as too narrow.", "r²SCAN+U+rVV10 can choose the wrong magnetic order, or give one to a crystal that really has none."], "structure": {"cell": {"a": 3.956, "c": 25.349}, "sites": [["Sr", "2a", 0, 0, 0], ["Sr", "4e", 0, 0, 0.1457], ["Fe", "4e", 0, 0, 0.4261], ["O", "2b", 0, 0, 0.5], ["O", "8g", 0, 0.5, 0.0836], ["Br", "4e", 0, 0, 0.3]], "relaxed_in": "r²SCAN+U+rVV10 (U = 2.5 eV on Fe)", "starting_structure": "a measured one from the Crystallography Open Database"}, "values": {"is_altermagnet": false, "largest_spin_moment_within_a_sphere_μB": 3.75}, "measured": ["Measured: ordered moment 4.07 μB (for Fe, 2 K, neutron powder diffraction).", "Measured: ordered moment 4.08 μB (for Fe, 4 K, neutron powder diffraction)."], "ground_state": {"method": "r²SCAN+U+rVV10", "program": "dft", "energy_above_hull_meV_per_atom": 0, "magnetic_order": "antiferromagnetic"}, "notes_on_the_results": {"notes": ["In the calculated order, spins are opposed in all of the Fe–Fe pairs at 3.75 Å and in all at 3.96 Å. The real crystal's pattern can be another.", "It isn't an altermagnet, since a translation takes one spin's atoms to the other's, which makes the two spins' bands the same at every k-point. None of the orders that were searched is one."]}}